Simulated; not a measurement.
{"material": "amorphous Sb₃₈Se₆₂", "family": "selector and phase-change alloys", "design": {"base": "Se", "second": "Sb", "second_percent": 38, "third": null, "third_percent": 0, "fourth": null, "fourth_percent": 0}, "nominal_atomic_percent": {"Sb": 38.0, "Se": 62.0}, "method": "One cell of this glass. A learned potential (a NEP) made a melt of about 100 atoms at 1400 K. The DFT code then cooled it on r²SCAN+rVV10's own forces, from 1200 to 300 K at 14 K/ps under 0.3 GPa, at Γ, with large-core PAW datasets, a cutoff of 300 eV, a smearing of 0.15 eV, steps of 10 fs and a loose convergence of the electrons. It then relaxed the atoms and the volume at 0 K, with its usual datasets. One cell's values scatter about the glass's. The load was chosen to bring six trial glasses near their measured densities when a learned potential cooled them. So fast a quench leaves more disorder than a real glass has, and the composition may really crystallise or unmix. The DFT code calculated the cells in r²SCAN+rVV10 at Γ, without spin. A cell counts as relaxed if no force is over 0.15 eV/Å. A learned potential proposes how the ions follow a strain or a field, and directions in which it slides are pinned. That can leave one cell's modulus a fifth too high. The moduli are Voigt's averages, an upper bound. Neighbours are counted within 0.4 Å of the sum of their covalent radii but not across four-membered rings, and their means are over the atoms. The mean bond length averages each kind of bond's median. The formation energy is from the elements' crystals, in the same build and at the same cutoff but on their own k-meshes, with no correction. The electrons' responses are plain r²SCAN's. ε∞ and the Born charges are by perturbation theory, on a shifted 2×2×2 mesh. The spectrum is the DFT code's, of independent electrons on a 2×2×2 mesh, with the empty bands raised by HSE06's shift. Tauc's line is fitted where α is 100,000 to 400,000 per cm. The index is at 1550 nm, from that spectrum alone. The index leaves out the defects' absorption, below the Tauc gap or under 0.25 eV in r²SCAN. From that cut up to the foot of the range of Tauc's fit, or to 0.2 eV above the cut if that is higher, ε₂ is capped by a curve of Tauc's form, (1 − cut/E)², which is scaled to meet the spectrum there, so that ε₂ falls to zero with no step. That shape is a choice. The cut, and the share of ε₂ that the cap keeps, are the whole glass's. A nearly gapless cell's index can be a fifth from the others'. In plain r²SCAN this cell's gap is 1.16 eV at Γ, but 1.06 eV on the spectrum's mesh, so a gap at Γ overstates its band gap.", "check_against_measurements": "None of these values has been checked against measurements.", "atoms_in_the_cell": {"Sb": 38, "Se": 62}, "density_g_per_cm3": 5.122, "youngs_modulus_gpa": null, "mean_coordination": 2.54, "mean_bond_length_angstrom": 2.622, "formation_energy_ev_per_atom": -0.181, "static_dielectric_constant": 26.652, "refractive_index": 3.19, "tauc_gap_ev": 1.461, "bulk_modulus_gpa": null, "shear_modulus_gpa": null, "electronic_dielectric_constant": 10.232, "hse06_gap_between_levels_at_gamma_ev": 1.546, "failures": [], "structure_relaxed_by_dft": {"cubic_cell_side_angstrom": 14.561, "positions_angstrom": {"Sb": [[2.585, 5.672, 3.521], [1.624, 7.594, 10.007], [9.202, 9.784, 8.598], [3.87, 1.426, 4.665], [13.538, 12.086, 10.733], [6.164, 8.555, 6.202], [12.953, 7.435, 3.308], [6.101, 13.042, 6.459], [0.392, 10.229, 7.219], [9.17, 4.076, 11.028], [6.741, 13.285, 10.703], [6.645, 8.646, 1.44], [6.254, 14.437, 14.12], [6.768, 9.511, 12.189], [1.863, 4.843, 7.298], [2.947, 9.9, 4.007], [10.789, 11.861, 13.6], [0.852, 1.229, 7.641], [12.336, 13.626, 6.608], [9.329, 8.954, 3.721], [1.12, 0.366, 12.191], [12.579, 2.907, 9.86], [1.025, 14.503, 2.009], [11.017, 6.554, 13.036], [6.212, 5.748, 13.534], [9.016, 2.615, 7.684], [12.435, 11.227, 2.965], [3.778, 3.069, 13.026], [6.637, 5.113, 3.849], [14.356, 3.375, 0.269], [10.667, 4.445, 4.789], [2.253, 6.425, 13.858], [5.15, 2.014, 8.77], [9.1, 3.335, 0.503], [3.096, 11.319, 0.508], [8.267, 14.471, 2.777], [3.722, 10.616, 9.238], [13.979, 9.725, 14.238]], "Se": [[7.399, 0.672, 8.162], [14.122, 0.181, 10.038], [11.714, 2.037, 4.356], [8.243, 0.016, 12.396], [11.477, 8.607, 5.138], [8.944, 10.72, 11.03], [1.704, 2.473, 1.822], [13.053, 13.501, 4.162], [4.839, 8.446, 14.201], [4.685, 11.193, 2.582], [4.545, 4.829, 11.372], [11.646, 13.531, 11.842], [6.777, 8.796, 8.713], [13.399, 2.94, 7.419], [8.385, 9.444, 14.194], [1.682, 2.912, 5.551], [7.573, 4.352, 8.971], [13.696, 1.13, 13.716], [9.785, 13.216, 6.24], [1.582, 12.034, 8.655], [4.427, 5.433, 7.062], [12.065, 1.826, 2.06], [5.44, 11.794, 12.506], [4.377, 4.589, 0.531], [12.136, 9.926, 12.371], [10.443, 1.444, 9.552], [12.047, 8.65, 1.17], [4.585, 0.25, 10.685], [14.556, 7.458, 12.826], [11.385, 5.487, 2.548], [0.968, 6.377, 1.55], [14.004, 8.691, 9.078], [8.02, 6.602, 5.422], [7.306, 3.305, 13.066], [5.944, 14.017, 4.112], [8.834, 6.605, 11.613], [3.066, 13.975, 0.46], [2.078, 14.092, 4.34], [7.542, 12.719, 0.99], [9.882, 11.397, 2.79], [11.185, 3.966, 13.415], [3.013, 8.492, 7.897], [4.442, 11.02, 6.221], [1.029, 6.612, 5.308], [5.588, 3.597, 6.146], [12.557, 11.28, 7.655], [1.136, 10.735, 2.15], [12.852, 12.409, 0.654], [9.269, 12.412, 8.41], [8.52, 3.274, 3.92], [10.298, 0.922, 0.726], [8.005, 10.283, 5.516], [2.734, 9.426, 11.408], [2.208, 2.679, 9.272], [1.305, 4.131, 12.758], [7.682, 6.16, 1.374], [12.647, 6.255, 10.985], [4.006, 0.206, 7.052], [6.767, 1.67, 1.519], [11.258, 5.176, 9.331], [4.268, 7.648, 3.356], [0.937, 12.398, 12.533]]}}, "notes_on_the_results": {"why_null": "Values of youngs_modulus_gpa, bulk_modulus_gpa and shear_modulus_gpa that aren't known to be sound are left out."}, "run_times": ["melt and quench on a learned NEP in LAMMPS, and an anneal on PET-MAD-S 1.6, of which only 4 hot melts are used here, 6 runs (100 atoms): 901 to 1,328 s each on 4 vCPUs (AMD EPYC).", "r²SCAN+rVV10 dynamics in the DFT code, for one of a quench's four stages, 16 runs (100 atoms): 171 to 293 s each on one H100.", "r²SCAN+rVV10 relaxation, 4 runs (100 atoms): 177 to 390 s each on 8 vCPUs (Intel Xeon).", "r²SCAN optical spectrum and HSE06 levels in the DFT code, 4 runs (100 atoms): 131 to 472 s each on 16 vCPUs (AMD EPYC, Intel Xeon).", "r²SCAN+rVV10 elastic constants in the DFT code, with the ions' moves proposed by the learned potential PET-MAD-S 1.6, 4 runs (100 atoms): 304 to 422 s each on 16 vCPUs (Intel Xeon).", "r²SCAN response to a field in the DFT code, 4 runs (100 atoms): 21 to 23 s each on one H100.", "r²SCAN+rVV10 force constants in the DFT code, along moves proposed by the learned potential PET-MAD-S 1.6, 4 runs (100 atoms): 182 to 361 s each on 16 vCPUs (AMD EPYC, Intel Xeon)."]}